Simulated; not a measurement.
{"formula": "Rb3Sr2US6", "space_group": "C2/m", "property": "relaxed structure and formation energy", "method": {"name": "r²SCAN+rVV10", "program": "dft", "known_error": "On compounds of Pa to Cm in our tests, with or without rVV10, it missed over 50 measured formation enthalpies by 0.07 to 0.08 eV per atom and 147 volumes by 2.2% on average. Its competing phases and elements may have used any of our builds. Put on one zero, their energies agreed within 0.13 meV per atom in nine of ten, but about one magnetic run in fifty ended in another state."}, "notes": ["A learned potential took the relaxation's first steps, and DFT finished it. No distortion of lower symmetry was looked for, except any that an order of spins or orbitals brings, so the crystal may be unstable against one.", "The values with spin–orbit coupling rest on a further run, with no atom moved and the spins started along c. All the others leave it out. With Pa to Cm we haven't tested the coupling's effect on the formation energy against measurement, and it can differ much between functionals and between programs.", "The hull is built from a list of measured and predicted phases of these elements, in the same method. Most of those were relaxed by a learned potential and then loosely by DFT, which in a few left the potential's cell as it was.", "In our tests the cohesive energies of Th to Cm missed by up to 1 eV per atom.", "A label such as Rb1 counts that element's sites, in the structure's order.", "The formation energy is relative to bcc Rb, fcc Sr (ferromagnetic in r²SCAN+rVV10, unlike the real metal; the moments lower that metal by about 8 meV per Sr atom), α-U and orthorhombic S₈.", "Our list of phases has no other structure of this formula, so none was compared.", "A partly filled 5f shell has several states in r²SCAN, and a calculation can end in one that is up to 0.1 eV per atom above the lowest, with another gap and another ranking of the magnetic orders.", "The moments on uranium are the spins alone, without the orbital moment, which opposes the spin and is usually as large or larger. The real moments on uranium, and their order, may be quite different, or they may vanish.", "Uranium has no stable isotope, so this crystal is radioactive.", "With spin–orbit coupling a gap in r²SCAN+rVV10 is usually too narrow, so it needn't be nearer the real one than the gap without.", "r²SCAN+rVV10 can choose the wrong magnetic order, or give one to a crystal that really has none."], "caution": "Some of these results are doubtful; see the notes after them.", "values": {"formation_energy_eV_per_atom": -1.933, "energy_above_hull_meV_per_atom": 0, "cohesive_energy_eV_per_atom": 4.5, "band_gap_eV": 1.45, "gap_is_direct": true, "least_direct_gap_eV": 1.45, "density_g_per_cm3": 4.06, "volume_Å3_per_atom": 29.36, "magnetic_order": "ferromagnetic", "kind_of_order_is_decided_in_this_method": false, "net_moment_μB_per_formula_unit": 1.0, "formation_energy_with_spin_orbit_eV_per_atom": -1.942, "band_gap_with_spin_orbit_eV": 1.24, "dimensions_of_bonding": 3, "is_polar": false, "nearest_neighbours_Å": {"U–S": 2.66, "Sr–S": 2.98, "Rb–S": 3.26}, "neighbours": {"Rb1": "6 S (4 at 3.26 and 2 at 3.53 Å) [RbS₆ octahedron, angles 71 to 109°]", "Rb2": "6 S (2 at 3.27, 2 at 3.31 and 2 at 3.47 Å) [RbS₆ octahedron, angles 70 to 104°]", "Sr": "6 S (2 at 2.98 and 4 at 2.99 Å) [SrS₆ octahedron, angles 77 to 97°]", "U": "6 S at 2.66 Å [US₆ octahedron]", "S1": "1 U at 2.66 Å, 2 Sr at 2.99 Å and 3 Rb (2 at 3.31 and 1 at 3.53 Å)", "S2": "1 U at 2.66 Å, 2 Sr at 2.98 and 2.99 Å and 3 Rb (1 at 3.26, 1 at 3.27 and 1 at 3.47 Å)"}, "lowest_mixture_of_other_formulas": [{"formula": "Rb3US4", "space_group": "P2/c", "share_of_atoms": 0.667, "formation_energy_eV_per_atom": -1.603, "structure_is_from": "Alexandria"}, {"formula": "SrS", "space_group": "Fm-3m", "share_of_atoms": 0.333, "formation_energy_eV_per_atom": -2.489, "structure_is_from": "the Materials Project"}], "energy_above_that_mixture_meV_per_atom": -35}, "structure": {"cell": {"a": 7.342, "b": 12.692, "c": 7.947, "beta": 107.93}, "sites": [["Rb", "2a", 0, 0, 0], ["Rb", "4g", 0, 0.326, 0], ["Sr", "4h", 0, 0.166, 0.5], ["U", "2d", 0, 0.5, 0.5], ["S", "4i", 0.2692, 0, 0.7002], ["S", "8j", 0.2157, 0.3502, 0.698]], "relaxed_in": "r²SCAN+rVV10", "before_relaxation": {"source": "a calculated one from the Alexandria database", "space_group": "C2/m", "cell": {"a": 7.419, "b": 12.835, "c": 8.046, "beta": 107.99}, "sites": [["Rb", "2a", 0, 0, 0], ["Rb", "4g", 0, 0.3287, 0], ["Sr", "4h", 0, 0.1663, 0.5], ["U", "2d", 0, 0.5, 0.5], ["S", "4i", 0.2693, 0, 0.6962], ["S", "8j", 0.2143, 0.351, 0.6959]]}}, "notes_on_the_results": {"notes": ["Another state ties with parallel spins, which are shown by convention.", "Through its 6 S, Sr shares edges with 3 Sr and 3 U. Through its 6 S, U shares edges with 6 Sr. That count leaves out Rb.", "The relaxed crystal is itself among the listed phases, one from Alexandria.", "The magnetic order is undecided, since the lowest states are too close to rank with confidence. The spins lie 7.3 Å or more apart and hardly couple, so they would be paramagnetic at all but the lowest temperatures.", "The band gap is direct, at the zone-boundary point k = (0, 0, 0.5). Both edges of the gap belong to the majority spin. The valence bands are as high at Γ, to within 0.01 eV. r²SCAN puts the filled 5f levels of uranium too high and the empty ones too low, so the real gap may be much wider than r²SCAN's. Here k is in the reciprocal axes of the conventional cell."]}, "run_times": {"relaxation_and_ground_state": ["The learned potential PET-OMat, first guess at the structure, which DFT may not use (12 atoms): 10 s on 4 vCPUs (Intel Xeon).", "r²SCAN+rVV10 single point, 8 runs (12 atoms): from 9 s (3×3×3 k-mesh, light settings) to 19 s (3×3×3 k-mesh, spin-polarised) on 4 vCPUs (AMD EPYC), summing to 2.0 min.", "r²SCAN+rVV10 single point, 8 runs (spin-polarised): from 9 s (24 atoms, 12 k-points, light settings) to 37 s (24 atoms, 72 k-points) on 16 vCPUs (AMD EPYC), summing to 2.0 min.", "r²SCAN+rVV10 relaxation (12 atoms, 3×3×3 k-mesh, spin-polarised, 7 steps): 84 s on 16 vCPUs (AMD EPYC).", "r²SCAN+rVV10 single point with band energies, 3 runs (12 atoms, spin-polarised): from 9 s (3×3×3 k-mesh, bands at 11 k-points) to 24 s (144 k-points, bands at 26 k-points) on 16 vCPUs (AMD EPYC), summing to 53 s.", "r²SCAN+rVV10+SOC single point with band energies, 2 runs (12 atoms, 3×3×3 k-mesh): 22 s (with a search for the band edges over many further k-points) and 36 s (bands at 11 k-points) on 16 vCPUs.", "Together these used 93 vCPU-minutes."]}}